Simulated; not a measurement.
{"material": "amorphous Zn₄₈Sn₂₈Si₁₈In₆ oxide", "family": "amorphous oxide semiconductors", "design": {"base": "Zn", "second": "In", "second_percent": 6, "third": "Si", "third_percent": 18, "fourth": "Sn", "fourth_percent": 28}, "nominal_atomic_percent": {"In": 2.41, "O": 59.84, "Si": 7.23, "Sn": 11.24, "Zn": 19.28}, "method": "One cell of this glass, which learned potentials quenched from the melt and DFT then relaxed. One cell's values scatter about the glass's. Springs kept the hot anions from pairing. So fast a quench leaves more disorder than a real glass has, and the composition may really crystallise or unmix. VASP then calculated the cells in r²SCAN+rVV10 at one k-point, without spin. A cell counts as relaxed if no force is over 0.15 eV/Å. A learned potential proposes how the ions follow a strain or a field, and directions in which it slides are pinned. That can leave one cell's modulus a fifth too high. The moduli are Voigt's averages, an upper bound. Neighbours are counted within 1.32 times the cation's usual distance to its three nearest anions, and their means are over the cations. The mean bond length averages each kind of bond's median. The formation energy is from the elements' crystals and molecules, whose runs had their own cutoff and k-meshes, with no correction. The electrons' responses are plain r²SCAN's. ε∞ is from our DFT code, by perturbation theory on a 3×3×3 mesh, with the cells as VASP had relaxed them. The ions' part of κ is VASP's, with Born charges from a finite field at one k-point. The spectrum is VASP's, of independent electrons on a 3×3×3 mesh, with the empty bands raised by HSE06's shift. Tauc's line is fitted where α is 30,000 to 200,000 per cm, and no gap is given where it ends well below the cells' lowest transitions. The index is at 633 nm, from our DFT code's ε∞, with that spectrum's dispersion.", "check_against_measurements": {"summary": "Against measurements on dense films and bulk glasses of oxides and oxynitrides, this method's mean error, and its root-mean-square error in a change, were: density 1% low and 5% (45 cases); Young's modulus 18% low and 21% (29 cases); index 1% high and 3% (34 cases); dielectric constant κ 3% low and 37% (76 cases); Tauc gap 13% low and 23% (31 cases, and 1 with no value). Over amorphous materials of all sorts, they were 1% high and 2% for 50 bond lengths, and 1% high and 13% for 53 coordination numbers. No formation energy or thermal conductivity was compared. Those cases had ε∞ from VASP's finite field at one k-point, so the index and κ with our DFT code's ε∞ haven't been compared with measurements.", "properties": {"density": {"bar": "met", "least_change_taken_as_resolved": "12%"}, "Young's modulus": {"bar": "missed, with an error in a change of 21% (23% among films), against a bar of 11% and 64% for predicting no change", "least_change_taken_as_resolved": "26%"}, "refractive index": {"bar": "missed, with an error in a change of 4.1% among films, against a bar of 3.5% and 19% for predicting no change", "least_change_taken_as_resolved": "7%"}, "dielectric constant κ": {"bar": "missed, with an error in a change of 37% (45% among films), against a bar of 15% and 90% for predicting no change", "least_change_taken_as_resolved": "57%"}, "mean bond length": {"bar": "missed, with an error in a change of 2.7% among films, against a bar of 2% and 22% for predicting no change", "least_change_taken_as_resolved": "4%"}, "mean coordination number": {"bar": "missed, with an error in a change of 13% (15% among films), against a bar of 10% and 69% for predicting no change", "least_change_taken_as_resolved": "17%"}}}, "atoms_in_the_cell": {"In": 2, "O": 58, "Si": 7, "Sn": 11, "Zn": 19}, "density_g_per_cm3": 5.306, "youngs_modulus_gpa": 109.334, "mean_coordination": 4.769, "mean_bond_length_angstrom": 1.975, "formation_energy_ev_per_atom": -1.944, "static_dielectric_constant": 10.617, "refractive_index": 1.948, "bulk_modulus_gpa": 106.493, "shear_modulus_gpa": 41.138, "electronic_dielectric_constant": 3.658, "hse06_gap_between_levels_at_gamma_ev": 2.755, "failures": [], "structure_from_the_learned_potential": {"cubic_cell_side_angstrom": 10.707, "positions_angstrom": {"In": [[7.468, 8.021, 10.201], [6.788, 5.816, 2.06]], "O": [[8.497, 7.922, 8.355], [9.239, 8.927, 0.412], [0.206, 5.092, 4.515], [10.212, 9.536, 6.823], [1.975, 9.88, 0.258], [9.626, 3.555, 10.282], [3.611, 1.341, 9.779], [7.97, 3.328, 7.891], [4.797, 5.846, 1.194], [6.01, 6.18, 3.99], [5.419, 4.553, 8.04], [0.341, 9.002, 2.525], [5.472, 7.282, 9.386], [6.318, 1.293, 0.813], [10.617, 0.319, 4.224], [1.21, 2.343, 10.549], [9.355, 6.346, 1.631], [5.15, 3.466, 0.169], [8.025, 10.15, 2.59], [5.631, 1.329, 8.214], [3.909, 7.979, 6.139], [1.855, 2.577, 4.467], [0.063, 9.881, 9.127], [2.365, 4.601, 1.135], [10.666, 6.32, 9.611], [4.058, 0.473, 5.729], [4.228, 9.743, 8.639], [6.393, 6.642, 6.646], [6.421, 9.491, 7.093], [0.132, 6.766, 6.601], [4.791, 9.717, 0.936], [7.006, 7.917, 1.71], [3.274, 4.881, 9.454], [8.658, 2.308, 3.82], [7.844, 0.508, 5.958], [1.859, 7.706, 8.402], [2.28, 10.541, 3.097], [10.63, 3.308, 2.042], [7.243, 5.696, 10.626], [6.49, 8.907, 4.541], [3.097, 5.79, 3.304], [5.394, 0.521, 3.525], [9.094, 7.739, 4.192], [6.302, 3.261, 2.643], [2.574, 7.178, 0.988], [7.123, 10.077, 9.952], [8.629, 5.583, 5.957], [1.934, 10.633, 7.536], [2.956, 5.52, 5.936], [6.677, 3.457, 5.286], [8.113, 4.786, 3.349], [2.784, 2.739, 7.345], [10.706, 4.108, 6.907], [9.829, 1.122, 0.744], [10.538, 1.494, 7.509], [3.898, 2.209, 1.876], [1.576, 8.883, 4.953], [4.138, 8.517, 3.242]], "Si": [[3.225, 5.84, 1.711], [5.472, 2.488, 1.498], [0.309, 10.675, 7.702], [10.278, 5.373, 5.986], [10.501, 2.606, 0.578], [7.467, 3.38, 3.848], [0.926, 9.83, 3.815]], "Sn": [[7.006, 4.683, 6.846], [3.027, 3.03, 0.065], [5.343, 0.225, 10.0], [2.981, 9.089, 1.696], [5.975, 9.497, 2.671], [3.691, 1.018, 7.64], [5.191, 8.138, 7.625], [5.32, 5.299, 9.925], [9.139, 8.276, 2.277], [10.475, 7.858, 8.327], [7.407, 7.189, 4.983]], "Zn": [[4.253, 6.612, 4.653], [0.099, 10.161, 0.378], [9.825, 3.155, 8.383], [3.448, 9.49, 4.942], [9.287, 5.452, 10.599], [3.49, 4.514, 7.456], [7.22, 1.715, 7.245], [1.145, 2.566, 6.342], [8.111, 0.24, 0.736], [10.001, 5.025, 2.833], [2.011, 7.304, 6.331], [2.142, 4.514, 4.445], [2.379, 9.399, 9.18], [0.094, 2.168, 3.587], [5.991, 10.658, 5.435], [1.87, 6.248, 9.879], [8.613, 0.396, 4.208], [8.286, 9.592, 7.12], [3.512, 1.355, 3.732]]}}, "structure_relaxed_by_dft": {"cubic_cell_side_angstrom": 10.689, "positions_angstrom": {"In": [[7.451, 8.001, 10.177], [6.777, 5.806, 2.065]], "O": [[8.474, 7.884, 8.333], [9.23, 8.897, 0.395], [0.208, 5.077, 4.506], [10.18, 9.513, 6.802], [1.987, 9.889, 0.26], [9.589, 3.54, 10.267], [3.611, 1.349, 9.755], [7.954, 3.352, 7.904], [4.784, 5.835, 1.2], [6.006, 6.169, 3.993], [5.404, 4.547, 8.033], [0.331, 8.992, 2.513], [5.436, 7.27, 9.385], [6.32, 1.289, 0.804], [10.608, 0.318, 4.232], [1.205, 2.351, 10.509], [9.333, 6.332, 1.629], [5.148, 3.455, 0.178], [8.027, 10.131, 2.579], [5.624, 1.331, 8.178], [3.9, 7.971, 6.122], [1.853, 2.565, 4.456], [0.077, 9.852, 9.107], [2.352, 4.592, 1.144], [10.642, 6.293, 9.593], [4.051, 0.478, 5.703], [4.214, 9.735, 8.622], [6.368, 6.637, 6.651], [6.4, 9.463, 7.076], [0.123, 6.763, 6.583], [4.799, 9.709, 0.916], [6.99, 7.904, 1.701], [3.262, 4.865, 9.448], [8.653, 2.294, 3.831], [7.835, 0.509, 5.959], [1.863, 7.684, 8.387], [2.283, 10.516, 3.092], [10.617, 3.304, 2.035], [7.225, 5.685, 10.605], [6.494, 8.911, 4.528], [3.083, 5.792, 3.312], [5.4, 0.539, 3.501], [9.077, 7.711, 4.18], [6.288, 3.242, 2.654], [2.563, 7.175, 0.988], [7.126, 10.06, 9.901], [8.608, 5.574, 5.953], [1.928, 10.614, 7.495], [2.949, 5.513, 5.934], [6.659, 3.439, 5.294], [8.1, 4.768, 3.344], [2.784, 2.737, 7.323], [0.003, 4.105, 6.9], [9.818, 1.112, 0.745], [10.506, 1.493, 7.498], [3.88, 2.196, 1.873], [1.582, 8.845, 4.935], [4.153, 8.508, 3.226]], "Si": [[3.211, 5.836, 1.717], [5.461, 2.469, 1.507], [0.303, 10.652, 7.674], [10.256, 5.365, 5.973], [10.48, 2.6, 0.574], [7.454, 3.363, 3.85], [0.928, 9.805, 3.809]], "Sn": [[6.987, 4.683, 6.839], [3.024, 3.031, 0.063], [5.346, 0.234, 9.963], [2.996, 9.081, 1.684], [5.977, 9.494, 2.658], [3.68, 1.016, 7.617], [5.16, 8.124, 7.622], [5.309, 5.285, 9.915], [9.122, 8.258, 2.267], [10.456, 7.834, 8.311], [7.388, 7.195, 4.994]], "Zn": [[4.255, 6.575, 4.673], [0.109, 10.131, 0.392], [9.817, 3.155, 8.373], [3.462, 9.472, 4.916], [9.258, 5.433, 10.58], [3.476, 4.512, 7.452], [7.219, 1.745, 7.219], [1.14, 2.56, 6.331], [8.105, 0.242, 0.718], [9.99, 5.012, 2.826], [1.998, 7.3, 6.299], [2.144, 4.5, 4.439], [2.367, 9.382, 9.164], [0.084, 2.167, 3.585], [5.984, 10.659, 5.428], [1.861, 6.236, 9.87], [8.611, 0.374, 4.213], [8.261, 9.589, 7.144], [3.49, 1.366, 3.742]]}}, "run_times": ["r²SCAN response to a field in our DFT code, 4 runs (97 to 102 atoms): 25 to 38 s each on one H100."]}